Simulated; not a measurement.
{"formula": "TiV2B4", "space_group": "Immm", "property": "plasma frequency and Fermi velocity", "method": {"name": "r²SCAN", "program": "The DFT code and BoltzTraP2 26.3.1", "known_error": "In our tests on 28 metals, its plasma frequencies missed the measured ones by 13% in the median and were mostly too high, most of all in the magnets Fe and FeSn, at 1.7 and 2.6 times the measured."}, "notes": ["BoltzTraP2 interpolated the bands from 1449 irreducible k-points. The sums over the Fermi surface are at 300 K, without spin–orbit coupling. The plasma frequency is Drude's, unscreened. All electrons are taken to have one mean free path λ, which isn't calculated. Correlations that make electrons heavier are left out."], "structure": {"cell": {"a": 2.99, "b": 3.097, "c": 13.251}, "sites": [["Ti", "2a", 0, 0, 0], ["V", "4j", 0.5, 0, 0.1882], ["B", "4i", 0, 0, 0.4335], ["B", "4j", 0.5, 0, 0.3623]], "relaxed_in": "r²SCAN", "starting_structure": "a calculated one from the Alexandria database"}, "values": {"plasma_frequency_eV": 3.26, "rms_fermi_velocity_1e5_m_per_s": 4.65, "resistivity_times_mean_free_path_1e-16_ohm_m2": 23.1, "lowest_plasma_frequency_eV": 3.1, "highest_plasma_frequency_eV": 3.42, "resistivity_times_mean_free_path_along_best_axis_1e-16_ohm_m2": 20.3, "resistivity_times_mean_free_path_along_worst_axis_1e-16_ohm_m2": 27.3}, "ground_state": {"method": "r²SCAN", "program": "dft", "energy_above_hull_meV_per_atom": 22, "magnetic_order": "none"}, "notes_on_the_results": {"notes": ["The plasma frequency is 3.42 eV along a, 3.25 along b and 3.10 along c, with a root mean square of 3.26. On their own k-mesh, these sums have 0.16 states per eV and atom at the Fermi level.", "The resistivity times λ is 20.3 × 10⁻¹⁶ Ω m² along a, 22.8 along b and 27.3 along c, with a harmonic mean of 23.1."]}, "run_times": {"this_property": ["r²SCAN single point with band energies, 3 runs (7 atoms, 720 k-points): from 11 s (bands at 214 k-points) to 19 s (bands at 320 k-points) on 4 vCPUs (AMD EPYC), summing to 44 s.", "r²SCAN single point with band energies, 2 runs (7 atoms, 720 k-points): 6 s (bands at 534 k-points) and 17 s (bands at 1,449 k-points) on 16 vCPUs (AMD EPYC).", "BoltzTraP2, band interpolation and Boltzmann transport, 3 runs (7 atoms, 4 bands): from 5 s (214 irreducible k-points) to 12 s (1,449 irreducible k-points) on 4 vCPUs (Intel Xeon), summing to 22 s.", "Together these used 11 vCPU-minutes."]}}